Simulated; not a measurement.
{"formula": "YNi2P2", "space_group": "P4/nmm", "property": "electric field gradients and quadrupole couplings", "method": {"name": "r²SCAN", "program": "our DFT code", "known_error": "In our tests on 74 crystals, 83 quadrupole couplings of various elements lay typically 10% from the measured ones, and within 25% four times in five, though small ones can be far off."}, "notes": ["The gradients are for atoms at rest. Vzz is the tensor's principal value of largest size. A coupling is the size of eQVzz/h, for the isotope's tabulated quadrupole moment Q (Stone, IAEA, INDC(NDS)-0833, 2021). A site's number counts its element's sites in the structure's order."], "caution": "Some of these results are doubtful; see the notes after them.", "structure": {"origin_choice": 2, "cell": {"a": 3.969, "c": 9.002}, "sites": [["Y", "2c", 0.25, 0.25, 0.2519], ["Ni", "2a", 0.75, 0.25, 0], ["Ni", "2c", 0.25, 0.25, 0.6166], ["P", "2b", 0.75, 0.25, 0.5], ["P", "2c", 0.25, 0.25, 0.8694]], "relaxed_in": "r²SCAN", "starting_structure": "a calculated one from the Alexandria database"}, "values": {"sites": {"Y": {"Vzz_1e21_V_per_m2": 0.11, "asymmetry": 0.0}, "Ni1": {"Vzz_1e21_V_per_m2": 0.36, "asymmetry": 0.0, "Vzz_axis": "along c", "isotope": "61Ni", "quadrupole_coupling_size_MHz": 1.4, "highest_NQR_line_MHz": 0.699}, "Ni2": {"Vzz_1e21_V_per_m2": 0.27, "asymmetry": 0.0, "Vzz_axis": "along c (towards a neighbouring P)", "isotope": "61Ni", "quadrupole_coupling_size_MHz": 1.04, "highest_NQR_line_MHz": 0.52}, "P1": {"Vzz_1e21_V_per_m2": -5.12, "asymmetry": 0.0}, "P2": {"Vzz_1e21_V_per_m2": 0.38, "asymmetry": 0.0}}}, "ground_state": {"method": "r²SCAN", "program": "our DFT code", "energy_above_hull_meV_per_atom": 30, "magnetic_order": "none"}, "notes_on_the_results": {"notes": ["At Ni2, a coarser mesh of k-points changes the gradient by 7%.", "By Löwdin's projections, Ni1's d orbitals hold 8.91 electrons, and dxy + dx²−y² − (dxz + dyz)/2 − dz² is +0.03, with z along the axis of Vzz; Ni2's d orbitals hold 8.86 electrons, and dxy + dx²−y² − (dxz + dyz)/2 − dz² is +0.01, with z along the axis of Vzz. These counts move charge from anions to cations, so they compare only between sites with like neighbours, and to about 0.03 electron. A positive imbalance makes Vzz more positive, but uneven p orbitals, which aren't counted, often outweigh it.", "The gradient at Ni1 and Ni2 is less sure than the known error says. In our repeats of gradients over 0.3 × 10²¹ V/m² that passed our other checks, our DFT code's and VASP's sizes differed by over a quarter at 17 of 48 sites of Ni and 12 of 44 of Ir, against 4% of all others.", "At Y, P1 and P2, a coarser mesh of k-points may change the gradient by up to a quarter, or by 0.04 × 10²¹ V/m² where it is small.", "The remaining notes are on the crystal's structure and ground state.", "The crystal lies 30 meV per atom above another structure of this formula, a measured one (COD 1538586) in space group I4/mmm."]}, "run_times": {"this_property": ["Our DFT code, r²SCAN single point with electric field gradients (10 atoms, 2,700 k-points): 14 s on 16 vCPUs (AMD EPYC).", "Our DFT code, r²SCAN single point with electric field gradients (10 atoms, 1,280 k-points): 30 s on 4 vCPUs (Intel Xeon).", "Our DFT code, r²SCAN single point (10 atoms, 648 k-points): 25 s on 4 vCPUs (Intel Xeon).", "Together these used 7.4 vCPU-minutes."]}}